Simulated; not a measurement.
{"material": "F-43m CdTe(100) on P4₂/ncm AuBr(001)", "family": "junctions of semiconductors and insulators", "design": {"substrate": "AuBr", "film": "CdTe", "fit": 1}, "method": "One abrupt interface between two stoichiometric slabs in vacuum, at 0 K, with the film strained to the substrate. Indices are on the axes of each space group's standard setting. Each crystal was relaxed beforehand in r²SCAN+rVV10 in VASP. The learned potential PET-MAD ranked its faces and endings, and with D3 chose the arrangement, and but for magnetic metals and some other magnets set the film's thinning and inner displacements and each slab's far face, which DFT holds as they are. r²SCAN+rVV10 in our DFT code (PAW, 480 eV, dipole correction) relaxed up to 6 Å on each side of the interface, and the same atoms of each slab alone, for up to three pairs of endings. The values are those of the pair with the highest work of separation less the cost of its two cuts, which is the potential's less what the bare slabs gain in DFT. Band edges are those of the unstrained bulk crystals in HSE06, plus any spin–orbit shift from r²SCAN in VASP, lined up by the atoms' potentials in each slab's middle, and followed to the interface along any field there.", "check_against_measurements": {"summary": "The valence offsets were compared with published measurements on 103 pairs, whatever face was measured, and the conduction offsets on 40, many of them derived from measured gaps. They were 0.91 and 0.93 eV off (root mean square). Half of the valence offsets were within 0.38 eV, but 19 missed by over 1 eV, and the worst by 3.9 eV. Sorted afterwards, those with a face that is said to be made neutral by a partly filled plane, or with a warning of a field, did no better than predicting no change, and those with a gap of over 6 eV were about 1.2 eV off. The work and the dipole are unchecked. About a fifth of the library was added after this comparison: most of its magnets, ordered alloys and semimetals, every crystal of over 24 atoms, and those with Pr, Nd or a noble gas.", "properties": {"valence offset": {"bar": "missed, with a mean error in a change of 0.92 eV, against a bar of 0.35 and 1.76 for predicting no change", "least_change_taken_as_resolved": "0.95 eV"}, "conduction offset": {"bar": "missed, with a mean error in a change of 0.70 eV, against a bar of 0.35 and 1.42 for predicting no change", "least_change_taken_as_resolved": "0.95 eV"}}}, "known_limit": "Our DFT code often warns that a k-mesh, which is shifted off Γ, lacks the crystal's symmetry. For 107 bulk crystals with that warning, the HSE06 gaps were within 0.1 eV of VASP's. Its effect on the slabs is untested.", "warnings": ["Nothing tests how far the two crystals would react in time, or whether this interface could be grown. Other faces, endings or oxygen contents can give very different values."], "caution": "Some of these results are doubtful; see the notes after them.", "substrate": {"formula": "AuBr", "space_group": "P4_2/ncm", "lattice_lengths_A": [4.184, 4.184, 12.564], "face": "(001)", "cells_in_the_ending": 1, "outer_planes_before_relaxing": "Br, Au₂ at 2.0 Å", "on_the_relaxed_bare_face": "each element's outermost atom lies at a depth of 0.0 Å for Br and 2.0 Å for Au", "hse06_gap_eV": 2.5, "r2scan_rvv10_gap_without_spin_orbit_coupling_eV": 1.82, "spin_orbit_coupling_included": true, "bare_ionisation_energy_eV": 5.8, "bare_electron_affinity_eV": 3.3}, "film": {"formula": "CdTe", "space_group": "F-43m", "lattice_lengths_A": [6.527, 6.527, 6.527], "face": "(100)", "cells_in_the_ending": 2, "outer_planes_before_relaxing": "Cd, Te₂ at 1.6 Å", "on_the_relaxed_bare_face": "each element's outermost atom lies at a depth of 0.0 Å for Cd and 0.0 Å for Te", "note": "The lattice lengths are the unstrained crystal's, and the bare levels the strained film's.", "hse06_gap_eV": 1.29, "r2scan_rvv10_gap_without_spin_orbit_coupling_eV": 1.17, "spin_orbit_coupling_included": true, "bare_ionisation_energy_eV": 5.33, "bare_electron_affinity_eV": 4.04}, "fit": "4 cells of CdTe(100) on 5 of AuBr(001), with [01-1] along [120], in 87.5 Å² and 116 atoms; the film is strained by +1.4% and +1.4% in the plane and −1.9% along its normal", "values": {"valence_offset_eV": 0.67, "conduction_offset_eV": -0.54, "work_of_separation_J_per_m2": 0.19, "shortest_distance_across_A": 3.42, "interface_dipole_eV": 0.2, "alignment": "straddling (type I), with the lower conduction edge in CdTe and the higher valence edge in CdTe"}, "standard_errors": {}, "definitions": {"valence_offset_eV": "The film's valence edge less the substrate's.", "conduction_offset_eV": "The film's conduction edge less the substrate's.", "work_of_separation_J_per_m2": "The energy to part the interface into two relaxed slabs, with the film still strained.", "shortest_distance_across_A": "The shortest distance between an atom of the substrate and one of the film.", "interface_dipole_eV": "How far joining raises the film's levels against the substrate's, from where a common vacuum level puts them."}, "search": ["the learned potential PET-MAD, with D3's dispersion, relaxed 32 placings of 2 pairs of endings, and has a work of separation of 0.20 J/m² for this one", "AuBr ends, before relaxing and in one cell of its face, in Br, Au₂ at 2.0 Å", "CdTe(100) is made neutral by a partly filled outer plane, and ends, before relaxing and in 2 cells of its face, in Cd, Te₂ at 1.6 Å"], "other_endings": ["in the same DFT with CdTe ending in Te, Cd₂ at 1.6 Å, which ranks 0.33 J/m² behind: valence offset −0.49 eV, conduction offset −1.70 eV, dipole −0.02 eV and work of separation 0.11 J/m², with a bare ionisation energy of 6.28 eV for CdTe and Te–Br nearest across (its joined cell's furthest atom, of Te, moved 0.67 Å)"], "bonding": "shortest distance across 3.42 Å (Cd–Br, the film's atom first); contacts within 1.17 times their covalent radii and 0.7 Å of both atoms' shortest: none", "structure": {"cell_A": [[4.184, 8.367, 0.0], [-8.367, 4.184, 0.0], [0.0, 0.0, 53.76]], "symbols": "Br Au Au Br Br Au Au Br Br Au Au Br Br Au Au Br Br Au Au Br Br Au Au Br Br Au Au Br Br Au Au Br Br Au Au Br Br Au Au Br Br Au Au Br Br Au Au Br Br Au Au Br Br Au Au Br Br Au Au Br Cd Te Te Cd Cd Te Te Cd Cd Te Te Cd Cd Te Te Cd Cd Te Te Cd Cd Te Te Cd Cd Te Te Cd Cd Te Te Cd Cd Te Te Cd Cd Te Te Cd Cd Te Te Cd Cd Te Te Cd Cd Te Te Cd Cd Te Te Cd", "substrate_atoms": 60, "positions_from_the_learned_potential_A": [[-4.18, 6.27, 7.31], [-3.14, 5.22, 9.3], [-1.04, 7.31, 9.3], [-2.09, 4.18, 11.28], [-4.18, 6.28, 13.59], [-1.05, 5.23, 15.57], [-3.14, 7.32, 15.57], [-2.09, 4.18, 17.56], [-4.22, 6.29, 19.88], [-3.16, 5.22, 21.85], [-1.02, 7.27, 21.8], [-2.13, 4.18, 23.84], [-4.18, 10.46, 7.31], [-3.14, 9.41, 9.3], [-5.23, 3.13, 9.3], [-2.09, 8.36, 11.28], [-4.18, 10.46, 13.59], [-1.05, 9.41, 15.57], [-3.14, 11.5, 15.57], [-2.09, 8.37, 17.56], [-4.16, 10.43, 19.82], [-3.11, 9.39, 21.81], [-5.27, 3.16, 21.86], [-2.07, 8.3, 23.79], [0.0, 2.09, 7.31], [-7.32, 5.22, 9.3], [-5.23, 7.31, 9.3], [-6.27, 4.18, 11.28], [0.0, 2.09, 13.59], [-5.23, 5.23, 15.57], [1.05, 3.14, 15.57], [-6.28, 4.18, 17.56], [0.02, 2.1, 19.88], [-7.33, 5.24, 21.88], [-5.22, 7.32, 21.9], [-6.36, 4.14, 23.9], [0.0, 6.27, 7.31], [1.05, 5.22, 9.3], [3.14, 7.31, 9.3], [-6.27, 8.36, 11.28], [0.0, 6.28, 13.59], [-5.23, 9.41, 15.57], [1.05, 7.32, 15.57], [2.09, 4.18, 17.56], [0.05, 6.2, 19.85], [1.08, 5.19, 21.88], [3.13, 7.32, 21.77], [-6.17, 8.42, 23.93], [0.0, 10.46, 7.31], [1.05, 9.41, 9.3], [-1.04, 3.13, 9.3], [2.09, 8.36, 11.28], [-4.18, 2.09, 13.59], [-1.05, 1.05, 15.57], [-3.14, 3.14, 15.57], [2.09, 8.37, 17.56], [-4.25, 2.16, 19.82], [1.02, 9.44, 21.75], [-1.05, 3.15, 21.86], [2.07, 8.4, 23.73], [-1.18, 1.33, 46.45], [-0.01, 3.68, 46.45], [-4.45, 5.24, 46.45], [-4.33, 10.73, 44.8], [-6.41, 6.55, 44.8], [-7.47, 4.46, 43.18], [-5.36, 8.63, 43.18], [-3.28, 7.59, 41.59], [0.91, 5.5, 41.59], [-0.14, 3.41, 39.98], [-4.32, 5.5, 39.98], [-2.23, 4.45, 38.38], [-6.41, 6.55, 38.38], [-7.46, 4.45, 36.78], [-5.37, 8.64, 36.78], [-3.28, 7.59, 35.18], [0.91, 5.5, 35.18], [-0.14, 3.41, 33.58], [-4.32, 5.5, 33.58], [-2.23, 4.45, 31.98], [-6.41, 6.55, 31.98], [-7.42, 4.46, 30.4], [-5.38, 8.63, 30.4], [-1.16, 1.29, 28.8], [-5.31, 3.49, 28.75], [-0.43, 3.49, 27.13], [-4.04, 5.43, 27.06], [-6.42, 6.55, 26.76], [-3.27, 7.6, 46.45], [-2.1, 9.96, 46.45], [1.82, 7.34, 46.45], [-2.23, 4.46, 44.8], [-0.14, 8.64, 44.8], [-1.2, 6.55, 43.18], [-3.26, 2.36, 43.18], [-1.18, 1.32, 41.59], [-5.37, 3.41, 41.59], [-2.23, 9.68, 39.98], [1.95, 7.59, 39.98], [-4.32, 10.73, 38.38], [-0.14, 8.64, 38.38], [-1.18, 6.55, 36.78], [-3.28, 2.36, 36.78], [-1.18, 1.32, 35.18], [-5.37, 3.41, 35.18], [-2.23, 9.68, 33.58], [1.95, 7.59, 33.58], [-4.32, 10.73, 31.98], [-0.14, 8.64, 31.98], [-1.21, 6.56, 30.39], [-3.27, 2.36, 30.39], [-3.3, 7.62, 28.74], [0.85, 5.42, 28.8], [-2.47, 9.88, 27.17], [2.19, 7.4, 27.23], [-0.14, 8.64, 27.05]], "relaxed_positions_A": [[-4.18, 6.27, 7.31], [-3.14, 5.22, 9.3], [-1.04, 7.31, 9.3], [-2.09, 4.18, 11.28], [-4.18, 6.28, 13.59], [-1.05, 5.23, 15.57], [-3.14, 7.32, 15.57], [-2.09, 4.18, 17.56], [-4.23, 6.29, 19.88], [-3.17, 5.22, 21.84], [-1.03, 7.28, 21.8], [-2.11, 4.18, 23.82], [-4.18, 10.46, 7.31], [-3.14, 9.41, 9.3], [-5.23, 3.13, 9.3], [-2.09, 8.36, 11.28], [-4.18, 10.46, 13.59], [-1.05, 9.41, 15.57], [-3.14, 11.5, 15.57], [-2.09, 8.37, 17.56], [-4.16, 10.43, 19.83], [-3.11, 9.38, 21.81], [-5.28, 3.16, 21.86], [-2.06, 8.31, 23.79], [0.0, 2.09, 7.31], [-7.32, 5.22, 9.3], [-5.23, 7.31, 9.3], [-6.27, 4.18, 11.28], [0.0, 2.09, 13.59], [-5.23, 5.23, 15.57], [1.05, 3.14, 15.57], [-6.28, 4.18, 17.56], [0.03, 2.1, 19.88], [-7.32, 5.23, 21.88], [-5.22, 7.33, 21.9], [-6.35, 4.15, 23.89], [0.0, 6.27, 7.31], [1.05, 5.22, 9.3], [3.14, 7.31, 9.3], [-6.27, 8.36, 11.28], [0.0, 6.28, 13.59], [-5.23, 9.41, 15.57], [1.05, 7.32, 15.57], [2.09, 4.18, 17.56], [0.05, 6.2, 19.85], [1.09, 5.2, 21.88], [3.13, 7.33, 21.77], [-6.18, 8.42, 23.92], [0.0, 10.46, 7.31], [1.05, 9.41, 9.3], [-1.04, 3.13, 9.3], [2.09, 8.36, 11.28], [-4.18, 2.09, 13.59], [-1.05, 1.05, 15.57], [-3.14, 3.14, 15.57], [2.09, 8.37, 17.56], [-4.25, 2.16, 19.83], [1.03, 9.44, 21.75], [-1.04, 3.15, 21.85], [2.07, 8.4, 23.74], [-1.18, 1.33, 46.47], [-0.01, 3.68, 46.46], [-4.45, 5.24, 46.47], [-4.33, 10.73, 44.81], [-6.42, 6.55, 44.81], [-7.47, 4.46, 43.19], [-5.36, 8.63, 43.19], [-3.28, 7.59, 41.6], [0.91, 5.5, 41.6], [-0.14, 3.41, 40.0], [-4.32, 5.5, 40.0], [-2.23, 4.45, 38.4], [-6.41, 6.55, 38.4], [-7.46, 4.45, 36.79], [-5.37, 8.64, 36.79], [-3.28, 7.59, 35.19], [0.91, 5.5, 35.19], [-0.14, 3.41, 33.59], [-4.32, 5.5, 33.59], [-2.23, 4.45, 31.99], [-6.41, 6.55, 31.99], [-7.43, 4.46, 30.4], [-5.38, 8.62, 30.4], [-1.17, 1.29, 28.81], [-5.33, 3.48, 28.75], [-0.43, 3.49, 27.13], [-4.03, 5.42, 27.07], [-6.42, 6.55, 26.77], [-3.28, 7.6, 46.47], [-2.1, 9.96, 46.46], [1.82, 7.34, 46.47], [-2.24, 4.46, 44.81], [-0.14, 8.64, 44.81], [-1.2, 6.55, 43.19], [-3.26, 2.36, 43.19], [-1.18, 1.32, 41.6], [-5.37, 3.41, 41.6], [-2.23, 9.68, 40.0], [1.95, 7.59, 40.0], [-4.32, 10.73, 38.4], [-0.14, 8.64, 38.4], [-1.18, 6.55, 36.79], [-3.28, 2.36, 36.79], [-1.18, 1.32, 35.19], [-5.37, 3.41, 35.19], [-2.23, 9.68, 33.59], [1.95, 7.59, 33.59], [-4.32, 10.73, 31.99], [-0.14, 8.64, 31.99], [-1.2, 6.56, 30.39], [-3.28, 2.35, 30.39], [-3.29, 7.62, 28.76], [0.87, 5.43, 28.8], [-2.49, 9.87, 27.15], [2.21, 7.4, 27.21], [-0.14, 8.64, 27.05]], "largest_force_eV_per_A": 0.01}, "notes_on_the_results": {"warnings": ["CdTe's bare levels, and so the dipole, are those of its partly filled plane, and may be far from a real surface's. So may the line-up, where the crystals hardly bond.", "The joined cell has rearranged, moving an atom of Cd in CdTe by 1.5 Å, and another search could end elsewhere.", "The calculated cell of AuBr differs in shape from its measured one by over 5%, so the fit and the strains may not be the real crystal's.", "Alone, the slab of CdTe has rearranged, moving an atom of Cd by 1.5 Å, much as in the joined cell. Its bare levels are that slab's, and the work is measured against it."]}, "run_times": ["structure search with the learned potential PET-MAD and D3 (116 atoms): 185 s on 16 vCPUs (Intel Xeon).", "r²SCAN+rVV10 potentials and edges of a bulk crystal in our DFT code, 2 runs (2 to 8 atoms): 4 to 5 s each on 16 vCPUs (AMD EPYC).", "HSE06 band edges of a bulk crystal in our DFT code, 2 runs (2 to 8 atoms): 9 s each on 16 vCPUs (AMD EPYC).", "r²SCAN+rVV10 relaxation of a slab in our DFT code, 5 runs (56 to 116 atoms): 39 to 330 s each on 16 vCPUs (Intel Xeon).", "r²SCAN+rVV10 single point of a slab in our DFT code, 5 runs (56 to 116 atoms): 47 to 160 s each on 16 vCPUs (Intel Xeon)."]}